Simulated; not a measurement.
{"material": "amorphous SiO₂/largely crystalline HfO₂ with an oxide layer of V", "family": "dipole layers between amorphous silica and largely crystalline hafnia", "design": {"dopant": "V", "codopant": null, "share": 50}, "added_cations_1e14_per_cm2": {"V": 7.26}, "method": "Learned potentials made this structure. NEP89 quenched the two films, and PET-MAD relaxed them, and then, with every mass set to 25 u, melted the middle of the stack at 5000 K, held it at 3200 K for 4.5 ps, cooled it to 1400 K in 9 ps and then to 100 K, and relaxed it. r²SCAN at 500 eV (PAW, Γ point, dipole correction) then relaxed it for up to 12 steps, towards 0.12 eV/Å. Atoms tagged 0 stayed where the potentials put them, and those tagged 2 moved as one body. The undoped stacks' and crystalline oxides' values were calculated beforehand in the DFT code, with the same PAW files. A threshold shift is the vacuum step of a blank, which is the same stack with a layer of HfO₂, less this stack's.", "check_against_measurements": "This method missed its check: for six elements, differences between mean shifts were 0.32 V off, where 0.25 was allowed and predicting no change gives 0.44. That supports a large change's direction, and not its size. The other quantities are unchecked. No measured shift was compared for V.", "limits": "There is no silicon channel, gate metal or fixed charge, and the layer was put at the interface by hand. The potentials have no explicit long-range electrostatics. PET-MAD's energies favour large dipoles more than r²SCAN's do, so it probably exaggerates differences between layers. The slab's free faces can set its gap. The melt's height is fixed by an assumed volume for each oxide, which the added thickness mostly repeats.", "note": "This is one small glass. Its step scatters from glass to glass by 0.6 to 1.2 V, depending on the layer, so only the mean of many is a prediction. A state's shares are as the DFT code divides it among the atoms, and another division would give other shares.", "zero_of_the_shifts": "The blank only adds HfO₂ to HfO₂, which should shift nothing, yet its vacuum step lies 0.26 ± 0.05 V from that of the stack with no layer, for an unknown cause. So the zero of these shifts is unsure by about that much, and those from the blank were mostly more negative than the measured ones.", "threshold_shift_of_all_cells_V": {"mean": -0.254, "standard_error": 0.067, "cells": 125, "mean_from_the_stack_with_no_layer": 0.003}, "r2SCAN": {"vacuum_step_hafnia_less_silica_eV": -0.262, "slab_gap_eV": 1.652, "highest_filled_state_shares": {"O": 0.95, "Si": 0.0, "Hf": 0.04, "V": 0.01}, "lowest_empty_state_shares": {"O": 0.27, "Si": 0.02, "Hf": 0.0, "V": 0.71}, "threshold_shift_V": -1.287, "largest_force_left_eV_per_angstrom": 0.179, "dopants": {"V": {"effective_coordination_number": 3.93, "oxygen_bond_angstrom": 1.734, "share_of_its_oxygens_on_Si": 0.25, "share_of_its_oxygens_on_Hf": 0.46}}, "Si_O_Si_bridges": 44, "oxygens_on_one_Si": 8, "O_O_bonds": 0}, "structure_from_the_learned_potentials": {"cell_angstrom": [10.5, 10.5, 30.0], "elements": "O O Si O O O O O O O Si O O O Si Si O O Si Si O O Si Si O O Si O Si Si O Si Si Si Si Si O Si Si O Si O Si O O O O O Si O O O O O O Si O O O O O O O Si O O Si O O O O O Hf O O Hf O O O O O Hf Hf Hf O Hf O O O O Hf O O O Hf O O Hf Hf O O O O O O O Hf O O O Hf Hf Hf O O O O O O O O Hf O O O Hf Hf Hf O Hf O Hf O O Hf O O O O Hf Hf Hf O O O O V O O V V O O O O O O V V V O O V V O O O O O O O O", "tags": "0101110100101101000010010111110001110000000001010000111101111101111110002112122122111122222122111122112112122111211221212211211212222112112212211111111111111111111111111111", "positions_angstrom": [[8.918, 8.432, 8.382], [2.438, 0.449, 12.045], [9.775, 1.052, 7.148], [8.578, 10.069, 10.268], [7.427, 7.92, 10.81], [4.636, 3.238, 15.188], [4.837, 8.443, 7.98], [0.13, 6.41, 12.948], [6.283, 1.078, 8.595], [0.777, 1.049, 6.56], [6.282, 8.999, 11.241], [5.702, 6.305, 5.551], [0.027, 0.778, 11.447], [4.952, 6.635, 9.979], [7.134, 6.383, 6.423], [0.953, 0.224, 12.653], [3.78, 4.45, 5.296], [2.109, 9.531, 5.436], [1.842, 8.138, 6.277], [5.511, 2.351, 7.95], [8.826, 8.15, 13.619], [2.535, 3.349, 7.25], [4.111, 5.93, 5.947], [8.371, 3.745, 10.499], [6.579, 3.515, 7.727], [9.916, 7.934, 10.989], [9.442, 0.902, 10.287], [3.089, 6.262, 11.664], [10.121, 7.917, 12.629], [8.749, 8.498, 10.005], [4.159, 5.885, 7.571], [8.142, 3.76, 7.449], [2.794, 3.078, 8.819], [8.435, 8.337, 15.202], [2.708, 4.708, 11.27], [10.479, 4.825, 12.648], [8.94, 2.442, 6.848], [2.239, 0.499, 6.134], [9.228, 8.556, 6.791], [8.087, 7.658, 6.022], [5.133, 6.892, 8.414], [8.111, 5.044, 6.424], [3.501, 2.99, 5.985], [4.367, 2.756, 9.018], [4.866, 2.257, 6.475], [8.498, 2.148, 10.682], [2.849, 6.98, 5.628], [6.773, 4.036, 10.735], [3.508, 9.333, 8.309], [3.264, 0.193, 7.415], [6.653, 6.576, 7.966], [2.259, 8.384, 7.846], [5.718, 9.476, 9.798], [1.381, 4.284, 12.044], [3.992, 3.807, 11.783], [3.024, 0.708, 10.568], [0.204, 7.961, 6.334], [2.463, 4.421, 9.689], [4.56, 1.181, 10.784], [5.065, 8.282, 12.057], [7.438, 1.962, 14.978], [0.65, 9.145, 12.944], [8.663, 4.085, 8.96], [5.898, 0.533, 10.158], [3.106, 9.767, 9.813], [9.289, 4.56, 11.549], [4.608, 6.819, 11.541], [2.176, 1.8, 9.663], [0.763, 1.132, 13.978], [9.102, 10.183, 6.539], [2.8, 1.732, 5.203], [9.939, 0.973, 8.768], [10.339, 8.018, 24.37], [6.926, 4.024, 19.874], [8.13, 7.87, 20.711], [6.838, 2.77, 24.373], [8.62, 5.248, 21.177], [1.592, 4.063, 24.745], [3.339, 1.295, 22.983], [1.255, 1.323, 18.5], [10.337, 9.269, 22.787], [3.339, 2.769, 24.371], [2.71, 1.373, 20.058], [6.824, 9.493, 20.385], [0.105, 4.338, 18.288], [10.471, 7.877, 21.085], [8.589, 1.624, 24.797], [3.339, 6.546, 22.985], [6.84, 6.545, 22.985], [8.587, 9.313, 24.745], [8.589, 5.432, 23.272], [8.395, 0.347, 21.092], [10.34, 6.547, 22.981], [1.588, 1.622, 24.795], [5.461, 3.093, 18.829], [3.317, 6.479, 19.425], [2.073, 3.187, 15.599], [1.532, 3.238, 17.714], [3.339, 8.019, 24.372], [5.088, 1.623, 24.796], [5.711, 0.211, 16.398], [2.828, 9.804, 19.275], [10.338, 1.296, 22.984], [1.622, 0.427, 21.275], [1.295, 7.995, 17.858], [5.089, 6.873, 24.797], [9.438, 8.054, 18.226], [6.838, 9.268, 22.788], [10.338, 4.02, 22.79], [7.518, 6.844, 18.231], [7.583, 2.522, 21.018], [9.524, 0.614, 19.146], [6.84, 8.018, 24.372], [10.16, 6.614, 19.526], [6.569, 1.527, 19.715], [5.084, 4.063, 24.746], [8.585, 4.065, 24.747], [1.864, 7.964, 21.186], [6.839, 1.296, 22.985], [1.462, 5.362, 21.212], [8.591, 6.872, 24.797], [5.089, 0.182, 23.272], [8.106, 9.597, 18.724], [5.592, 5.246, 18.196], [3.338, 4.019, 22.787], [3.274, 4.571, 20.632], [6.881, 6.171, 20.266], [1.587, 0.183, 23.27], [5.1, 5.359, 21.175], [5.088, 5.433, 23.273], [5.088, 9.313, 24.745], [8.587, 0.184, 23.272], [6.838, 4.018, 22.789], [2.439, 5.606, 16.932], [3.678, 8.634, 20.734], [1.587, 9.313, 24.743], [10.381, 2.442, 16.34], [4.77, 7.097, 16.883], [3.339, 9.267, 22.788], [10.339, 2.769, 24.373], [10.363, 4.499, 20.243], [1.588, 5.433, 23.273], [1.587, 6.872, 24.797], [4.939, 10.279, 21.159], [1.705, 3.21, 20.032], [6.592, 5.073, 15.79], [4.472, 10.371, 17.559], [10.259, 3.934, 13.981], [4.124, 1.414, 18.255], [7.431, 0.829, 16.23], [1.558, 9.586, 17.894], [6.424, 3.511, 13.374], [5.569, 7.786, 20.54], [3.5, 4.033, 18.456], [7.021, 7.609, 15.651], [8.428, 1.293, 17.487], [10.409, 9.999, 17.437], [5.693, 4.176, 12.096], [6.369, 6.474, 16.858], [3.726, 5.87, 17.878], [9.382, 2.567, 20.142], [2.93, 9.868, 16.751], [0.64, 2.664, 14.92], [6.185, 3.373, 15.433], [8.173, 9.937, 15.466], [6.326, 2.713, 17.043], [4.234, 2.744, 20.525], [6.604, 0.073, 11.656], [10.45, 9.346, 19.737], [5.57, 5.858, 12.462], [9.481, 7.732, 16.247], [5.333, 9.456, 18.647]]}, "structure_after_r2SCAN": {"cell_angstrom": [10.5, 10.5, 30.0], "elements": "O O Si O O O O O O O Si O O O Si Si O O Si Si O O Si Si O O Si O Si Si O Si Si Si Si Si O Si Si O Si O Si O O O O O Si O O O O O O Si O O O O O O O Si O O Si O O O O O Hf O O Hf O O O O O Hf Hf Hf O Hf O O O O Hf O O O Hf O O Hf Hf O O O O O O O Hf O O O Hf Hf Hf O O O O O O O O Hf O O O Hf Hf Hf O Hf O Hf O O Hf O O O O Hf Hf Hf O O O O V O O V V O O O O O O V V V O O V V O O O O O O O O", "tags": "0101110100101101000010010111110001110000000001010000111101111101111110002112122122111122222122111122112112122111211221212211211212222112112212211111111111111111111111111111", "positions_angstrom": [[8.918, 8.432, 8.382], [2.411, 0.383, 12.03], [9.775, 1.052, 7.148], [8.547, 10.046, 10.252], [7.39, 7.897, 10.762], [4.52, 3.392, 14.738], [4.837, 8.443, 7.98], [0.061, 6.355, 12.938], [6.283, 1.078, 8.595], [0.777, 1.049, 6.56], [6.259, 8.967, 11.241], [5.702, 6.305, 5.551], [0.019, 0.73, 11.39], [4.943, 6.616, 9.973], [7.134, 6.383, 6.423], [0.913, 0.122, 12.59], [3.78, 4.45, 5.296], [2.109, 9.531, 5.436], [1.842, 8.138, 6.277], [5.511, 2.351, 7.95], [8.673, 8.06, 13.447], [2.535, 3.349, 7.25], [4.111, 5.93, 5.947], [8.304, 3.721, 10.475], [6.579, 3.515, 7.727], [9.889, 7.866, 10.932], [9.406, 0.882, 10.272], [3.064, 6.24, 11.641], [10.038, 7.843, 12.578], [8.723, 8.475, 9.992], [4.159, 5.885, 7.571], [8.142, 3.76, 7.449], [2.794, 3.078, 8.819], [8.071, 8.041, 14.982], [2.646, 4.701, 11.237], [10.396, 4.784, 12.605], [8.94, 2.442, 6.848], [2.239, 0.499, 6.134], [9.228, 8.556, 6.791], [8.087, 7.658, 6.022], [5.133, 6.892, 8.414], [8.111, 5.044, 6.424], [3.501, 2.99, 5.985], [4.367, 2.756, 9.018], [4.866, 2.257, 6.475], [8.452, 2.125, 10.662], [2.849, 6.98, 5.628], [6.689, 4.016, 10.596], [3.508, 9.333, 8.309], [3.264, 0.193, 7.415], [6.653, 6.576, 7.966], [2.259, 8.384, 7.846], [5.671, 9.461, 9.806], [1.293, 4.273, 11.962], [3.904, 3.757, 11.725], [3.014, 0.699, 10.573], [0.204, 7.961, 6.334], [2.434, 4.435, 9.645], [4.552, 1.176, 10.782], [5.07, 8.22, 12.068], [7.131, 1.583, 14.677], [0.581, 9.059, 12.885], [8.663, 4.085, 8.96], [5.887, 0.512, 10.164], [3.092, 9.769, 9.802], [9.183, 4.559, 11.527], [4.598, 6.766, 11.542], [2.18, 1.806, 9.672], [0.667, 1.007, 13.906], [9.102, 10.183, 6.539], [2.8, 1.732, 5.203], [9.939, 0.973, 8.768], [9.992, 7.747, 24.05], [6.45, 3.866, 19.417], [7.819, 7.635, 20.345], [6.491, 2.499, 24.053], [8.219, 4.893, 20.873], [1.244, 3.792, 24.424], [2.991, 1.024, 22.663], [0.795, 0.959, 18.349], [9.99, 8.998, 22.467], [2.991, 2.498, 24.05], [2.446, 1.042, 19.877], [6.462, 9.293, 20.073], [-0.123, 4.096, 18.039], [10.196, 7.645, 20.798], [8.242, 1.353, 24.477], [2.991, 6.275, 22.665], [6.492, 6.274, 22.664], [8.24, 9.042, 24.425], [8.242, 5.162, 22.952], [8.032, 0.113, 20.76], [9.992, 6.276, 22.661], [1.24, 1.351, 24.475], [5.039, 2.791, 18.386], [3.122, 6.292, 19.082], [1.883, 2.974, 15.561], [1.207, 2.828, 17.604], [2.992, 7.748, 24.052], [4.741, 1.352, 24.476], [5.236, -0.148, 16.182], [2.446, 9.548, 18.964], [9.991, 1.025, 22.664], [1.24, 0.102, 20.975], [0.862, 7.681, 17.641], [4.742, 6.602, 24.477], [9.009, 7.775, 18.024], [6.49, 8.997, 22.468], [9.99, 3.749, 22.47], [7.073, 6.475, 17.973], [7.168, 2.41, 20.621], [9.163, 0.377, 18.864], [6.493, 7.747, 24.052], [9.78, 6.318, 19.308], [6.213, 1.32, 19.344], [4.737, 3.793, 24.425], [8.238, 3.794, 24.427], [1.571, 7.673, 20.85], [6.492, 1.025, 22.665], [1.145, 5.096, 20.885], [8.244, 6.601, 24.477], [4.741, -0.088, 22.952], [7.698, 9.345, 18.415], [5.129, 4.726, 17.347], [2.991, 3.748, 22.467], [2.957, 4.358, 20.276], [6.552, 5.96, 20.104], [1.24, -0.088, 22.949], [4.76, 5.128, 20.882], [4.741, 5.162, 22.952], [4.741, 9.042, 24.425], [8.24, -0.087, 22.952], [6.491, 3.747, 22.469], [2.256, 5.667, 16.433], [3.373, 8.354, 20.362], [1.239, 9.042, 24.423], [10.123, 2.221, 16.156], [4.61, 6.913, 16.668], [2.992, 8.996, 22.467], [9.992, 2.498, 24.053], [10.036, 4.247, 19.966], [1.24, 5.162, 22.952], [1.24, 6.602, 24.477], [4.523, 10.099, 20.822], [1.409, 2.873, 19.796], [6.786, 4.642, 15.551], [4.001, 10.046, 17.309], [10.159, 3.844, 13.892], [3.63, 1.164, 17.943], [6.997, 0.57, 16.021], [1.109, 9.274, 17.642], [6.469, 3.309, 13.117], [5.277, 7.564, 20.354], [3.061, 3.878, 18.153], [6.71, 7.143, 15.176], [8.109, 1.037, 17.182], [9.995, 9.701, 17.14], [5.627, 4.07, 11.975], [6.125, 6.11, 16.531], [3.447, 5.667, 17.475], [8.982, 2.358, 19.802], [2.501, 9.535, 16.475], [0.469, 2.524, 14.803], [6.047, 3.143, 15.114], [7.652, 9.579, 15.328], [5.915, 2.203, 16.646], [3.944, 2.54, 20.169], [6.589, 0.038, 11.652], [10.076, 9.078, 19.432], [5.542, 5.738, 12.411], [9.063, 7.42, 16.07], [4.872, 9.148, 18.456]]}, "run_times": ["melt and quench of 2 cells with the learned potential PET-MAD, 64 runs (172 atoms): 2,081 to 5,936 s each on 4 vCPUs (AMD EPYC, Intel Xeon).", "r²SCAN relaxation, 128 runs (172 atoms): 104 to 733 s each on 16 vCPUs (AMD EPYC, Intel Xeon).", "HSE06 single point, 4 runs (172 atoms): 557 to 805 s each on 16 vCPUs (AMD EPYC)."]}